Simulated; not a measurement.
{"conductor": "Cu (fcc)", "boundary": "Σ11 (332)[1-10] symmetric tilt boundary", "disorientation_deg": 50.5, "guest": "W", "series": ["The resistance that guests add to the Σ11 (332)[1-10] symmetric tilt boundary of Cu (fcc)", "The resistance that W adds to conductors' grain boundaries"], "method": "Landauer transmission at zero bias between two semi-infinite perfect crystals, from plane-wave PAW DFT in our DFT code, in r²SCAN, PBEsol and LAK (the meta-GGA of Lebeda, Aschebrock and Kümmel), all on one structure. The junction's potential comes from a slab of 142 atoms, with about 15 Å or more of each crystal, k-points that span 38 Å or more, a Gaussian smearing of 0.1 eV and no search for lower electronic states. Each crystal's potential comes from a bulk run of its own. The plane waves fade out smoothly around 450 eV in r²SCAN, 360 eV in PBEsol and 570 eV in LAK. The conductance per area, G, is averaged over the electrons' energies at 300 K, with the atoms at rest, and is summed over 581 inequivalent k-points in r²SCAN, which the program refined. With G₁ and G₂ the perfect crystals' ballistic conductances, the specific resistance is 1/G − (1/G₁ + 1/G₂)/2, a formula that takes the arriving electrons' directions to be randomised. 1 fΩ m² is 10⁻¹⁵ Ω m². Those sizes and methods are of the cell with 3.34 guests per nm². The clean boundary has the same cutoffs, in its own repeat.", "structure_found_by": "The clean boundary is flat, ordered and at 0 K. 1,352 trials on interatomic potentials, ranked by the learned potential PET-MAD, proposed its forms. r²SCAN relaxed the best in a periodic bicrystal, whose boundaries are about 12 Å apart, and this is the lowest that ended soundly, or the simplest that ties with it. It was then set between two perfect crystals at r²SCAN's lattice, which were held at the offset of that bicrystal's grains, and r²SCAN relaxed the 25 Å between them again, in a slab with about 7 Å or more of each. At 0.83 guests per nm², a learned potential proposed the guest's sites, r²SCAN relaxed 6 of them, and the lowest sound one was taken. Each denser cell starts from that site in a smaller repeat, with no new search, so it needn't be the lowest form at its coverage, and whether it would form wasn't calculated. Every cell was relaxed as a bicrystal with guests at one of its two boundaries, whose grains could part and slide, and then between perfect crystals as the clean one was. The guests are an ordered array, and not a random one. The dilute guest had no moment over 0.1 μB, so no cell has spin.", "tests": "On 15 ordered grain boundaries in 11 conductors, 25 Å of each crystal in the slab changed the resistance by at most 0.5%. Relaxing a region about 10 Å thicker around each of those boundaries changed its resistance by at most 2%. As a second code, SIESTA with TBtrans repeated 200 of our smaller ordered boundaries in PBEsol, on the same structures and by the same formula. Of those, 95 had a guest, and 183 were drawn at random. It gave no result on 2 more. Our DFT code's whole resistance differed from SIESTA's by a median 1.3%, and by at most 20%. In seven null tests, in which the guest was the host's own atom in a shaken supercell, the resistance came within 1.5% of the clean boundary's, and our margin for a real change is twice that. Without the refined run, what the guests add in the main method moved by a median 0.2% of the clean boundary's resistance, and by at most 3%, in 51 cells of 19 cases. A null test at copper's coherent twin was then 3.6% off, so without that run the margin is 7% at a boundary that reflects under a tenth.", "lab_check": "We found no usable measurement of what a known amount of an impurity adds to a boundary's resistance. On elemental metals' clean boundaries this method missed its lab check, as in earlier studies, since real polycrystals resisted up to several times as much.", "the_dilute_site": {"about": "In r²SCAN, PBEsol and RPBE, on r²SCAN's structures, scaled to each method's lattice, at a fixed length and at 0 K. A negative energy favours the boundary over the guest's lowest site in the bulk. In 20 tests, twice the area moved such an energy by about 0.04 eV on average (3 to 6% of the mean size), and by 0.2 eV at most. The lab check above isn't of these energies.", "sort": "in place of Cu", "distance_from_the_boundary's_plane_A": 1.43, "segregation_energy_eV": {"r²SCAN": -0.21, "PBEsol": -0.24, "RPBE": -0.09}}, "by_coverage": [{"guests_per_nm2": 0.83, "guests'_spacing_along_their_rows_and_between_those_A": [10.1, 11.9], "doubts": ["Some of these results are doubtful; see the notes after them."], "results": {"r²SCAN": {"specific_resistance_fOhm_m2": 0.401, "conductance_per_fOhm_m2": 0.7735, "perfect_crystal's_ballistic_conductance_per_fOhm_m2": 1.12, "percent_of_channels_reflected": 31.0, "program's_estimate_of_the_k_sum's_error_in_the_conductance_percent": 0.5}, "PBEsol": {"specific_resistance_fOhm_m2": 0.402, "conductance_per_fOhm_m2": 0.7728, "perfect_crystal's_ballistic_conductance_per_fOhm_m2": 1.12, "percent_of_channels_reflected": 31.1, "program's_estimate_of_the_k_sum's_error_in_the_conductance_percent": 0.6}, "LAK": {"specific_resistance_fOhm_m2": 0.402, "conductance_per_fOhm_m2": 0.7718, "perfect_crystal's_ballistic_conductance_per_fOhm_m2": 1.12, "percent_of_channels_reflected": 31.1, "program's_estimate_of_the_k_sum's_error_in_the_conductance_percent": 0.5}}, "clean_boundary's_specific_resistance_fOhm_m2": {"r²SCAN": 0.183, "PBEsol": 0.182, "LAK": 0.187}, "added_resistance_fOhm_m2": {"r²SCAN": 0.218, "PBEsol": 0.22, "LAK": 0.216}, "added_as_percent_of_the_clean": {"r²SCAN": 120, "PBEsol": 121, "LAK": 116}, "agreement": "All 3 methods with a value have it raise the resistance, by 116% to 121%.", "in_r²SCAN": {"guest's_neighbours_within_1.25_times_its_shortest_bonds_A": {"Cu": [2.54, 2.54, 2.56, 2.56, 2.62, 2.62, 2.65, 2.65, 2.75, 2.75, 2.83, 2.85, 3.06]}, "widening_over_the_clean_boundary_A": 0.02, "grains'_slide_from_the_start_A": 0.03, "largest_change_in_a_distance_under_3.5_A_from_the_start_A": 0.03, "guest's_Bader_charge_e": 0.59}, "notes_on_the_results": {"doubts": ["In r²SCAN and PBEsol and LAK this cell or the clean one lacks the second, refined self-consistent run, so their difference is less sure."]}}, {"guests_per_nm2": 3.34, "guests'_spacing_along_their_rows_and_between_those_A": [2.5, 11.8], "doubts": ["Some of these results are doubtful; see the notes after them."], "results": {"r²SCAN": {"specific_resistance_fOhm_m2": 0.576, "conductance_per_fOhm_m2": 0.6819, "perfect_crystal's_ballistic_conductance_per_fOhm_m2": 1.12, "percent_of_channels_reflected": 39.3, "program's_estimate_of_the_k_sum's_error_in_the_conductance_percent": 0.6}, "PBEsol": {"specific_resistance_fOhm_m2": 0.577, "conductance_per_fOhm_m2": 0.6812, "perfect_crystal's_ballistic_conductance_per_fOhm_m2": 1.12, "percent_of_channels_reflected": 39.3, "program's_estimate_of_the_k_sum's_error_in_the_conductance_percent": 0.6}, "LAK": {"specific_resistance_fOhm_m2": 0.579, "conductance_per_fOhm_m2": 0.6799, "perfect_crystal's_ballistic_conductance_per_fOhm_m2": 1.12, "percent_of_channels_reflected": 39.4, "program's_estimate_of_the_k_sum's_error_in_the_conductance_percent": 0.7}}, "clean_boundary's_specific_resistance_fOhm_m2": {"r²SCAN": 0.183, "PBEsol": 0.182, "LAK": 0.187}, "added_resistance_fOhm_m2": {"r²SCAN": 0.393, "PBEsol": 0.395, "LAK": 0.392}, "added_as_percent_of_the_clean": {"r²SCAN": 215, "PBEsol": 217, "LAK": 210}, "agreement": "All 3 methods with a value have it raise the resistance, by 210% to 217%.", "in_r²SCAN": {"guest's_neighbours_within_1.25_times_its_shortest_bonds_A": {"W": [2.53, 2.53], "Cu": [2.62, 2.62, 2.69, 2.69, 2.7, 2.71, 2.75, 2.75, 2.85, 2.88, 3.06]}, "widening_over_the_clean_boundary_A": 0.07, "grains'_slide_from_the_start_A": 0.16, "largest_change_in_a_distance_under_3.5_A_from_the_start_A": 0.14, "guest's_Bader_charge_e": 0.43}, "notes_on_the_results": {"doubts": ["In r²SCAN and PBEsol and LAK this cell or the clean one lacks the second, refined self-consistent run, so their difference is less sure."]}}], "the_boundary": {"about": "In r²SCAN, for the clean boundary in the periodic bicrystal. A bond joins atoms within 3.05 Å. An atom is disturbed if its neighbours lie, as a root mean square, over a tenth of the shortest bond from their places in either grain.", "lattice_constants_A": [3.576, 3.576, 3.576], "energy_J_m2": 0.771, "excess_volume_A3_per_A2": 0.24, "repeat's_area_A2": 30.0, "the_boundary's_plane_is": "a glide plane", "disturbed_atoms_per_nm2": 40.0, "net_bonds_missing_per_nm2": 13.3, "shortest_distances_A": {"bicrystal": {"Cu–Cu": 2.35}, "bulk": {"Cu–Cu": 2.53}}}, "structure_at_3.34_guests_per_nm2": {"guest's_place_among_the_atoms_between_counted_from_0": 27, "repeat_in_the_plane_A": [[2.5284, 0.0, 0.0], [0.0, 11.8591, 0.0]], "lower_crystal": {"fills_the_heights_below_A": -0.261, "vectors_A": [[-2.5284, 0.0, 0.0], [0.0, -11.8591, 0.0], [1.2642, 2.1562, 0.3812]], "atoms_A": [["Cu", 0.001, 8.88, 6.028]]}, "atoms_between_A": [["Cu", 0.001, 9.958, -0.072], ["Cu", 1.265, 0.249, 0.313], ["Cu", 0.001, 2.402, 0.693], ["Cu", 1.265, 4.563, 1.067], ["Cu", 0.001, 6.724, 1.449], ["Cu", 1.265, 8.88, 1.833], ["Cu", 0.001, 11.029, 2.228], ["Cu", 1.265, 1.317, 2.609], ["Cu", 0.001, 3.479, 2.97], ["Cu", 1.265, 5.648, 3.345], ["Cu", 0.001, 7.807, 3.734], ["Cu", 1.266, 9.955, 4.133], ["Cu", 0.001, 0.228, 4.536], ["Cu", 1.266, 2.39, 4.878], ["Cu", 0.002, 4.56, 5.231], ["Cu", 1.266, 6.733, 5.628], ["Cu", 0.002, 8.894, 6.037], ["Cu", 1.266, 11.001, 6.488], ["Cu", 0.002, 1.305, 6.8], ["Cu", 1.266, 3.467, 7.132], ["Cu", 0.002, 5.612, 7.491], ["Cu", 1.266, 7.836, 7.902], ["Cu", 0.002, 9.926, 8.481], ["Cu", 1.267, 0.276, 8.728], ["Cu", 0.002, 2.428, 9.049], ["Cu", 1.266, 4.51, 9.44], ["Cu", 0.003, 6.684, 9.667], ["W", 1.267, 8.768, 10.631], ["Cu", 0.003, 11.159, 10.665], ["Cu", 1.266, 1.582, 10.982], ["Cu", 0.002, 3.66, 11.536], ["Cu", 1.267, 5.847, 11.537], ["Cu", 1.267, -0.038, 12.686], ["Cu", 0.003, 9.662, 12.827], ["Cu", 1.267, 7.546, 13.205], ["Cu", 0.003, 5.29, 13.575], ["Cu", 1.267, 3.079, 13.723], ["Cu", 0.003, 1.044, 14.454], ["Cu", 1.267, 10.696, 14.829], ["Cu", 0.003, 8.55, 15.144], ["Cu", 1.267, 6.37, 15.469], ["Cu", 0.003, 4.166, 15.78], ["Cu", 1.267, 2.083, 16.287], ["Cu", 0.003, 11.774, 16.71], ["Cu", 1.267, 9.598, 17.068], ["Cu", 0.003, 7.43, 17.395], ["Cu", 1.267, 5.261, 17.724], ["Cu", 0.003, 3.14, 18.168], ["Cu", 1.267, 0.989, 18.584], ["Cu", 0.003, 10.675, 18.963], ["Cu", 1.267, 8.503, 19.32], ["Cu", 0.003, 6.34, 19.663], ["Cu", 1.267, 4.203, 20.067], ["Cu", 0.003, 2.054, 20.474], ["Cu", 1.267, 11.749, 20.856], ["Cu", 0.003, 9.582, 21.228], ["Cu", 1.267, 7.418, 21.59], ["Cu", 0.003, 5.272, 21.974], ["Cu", 1.267, 3.122, 22.37], ["Cu", 0.003, 0.96, 22.754], ["Cu", 1.267, 10.656, 23.132], ["Cu", 0.003, 8.495, 23.507], ["Cu", 1.267, 6.342, 23.889], ["Cu", 0.003, 4.188, 24.275]], "upper_crystal": {"fills_the_heights_above_A": 24.463, "vectors_A": [[2.5284, 0.0, 0.0], [0.0, 11.8591, 0.0], [-1.2642, -2.1562, 0.3812]], "atoms_A": [["Cu", 0.003, 3.106, 18.173]]}}, "run_times": ["r²SCAN relaxation between two leads, in our DFT code (100 atoms): 18 s on one H200.", "r²SCAN relaxation of a bicrystal and its third vector, in our DFT code, 2 runs (248 atoms): 211 to 343 s each on 32 vCPUs (AMD EPYC, Intel Xeon).", "r²SCAN relaxation between two leads, in our DFT code, in which at least one calculation stopped for want of memory: 847 s on 32 vCPUs (AMD EPYC).", "r²SCAN relaxation between two leads, in our DFT code (400 atoms): 64 s on one H100.", "r²SCAN transmission in our DFT code (568 atoms): 838 s on one H100.", "PBEsol transmission in our DFT code (568 atoms): 830 s on one H100.", "LAK transmission in our DFT code (568 atoms): 2,232 s on one H100.", "r²SCAN transmission in our DFT code, 2 runs (142 atoms): 569 to 1,302 s each on 32 vCPUs (AMD EPYC).", "PBEsol transmission in our DFT code, 2 runs (142 atoms): 1,142 to 1,236 s each on 32 vCPUs (AMD EPYC, Intel Xeon).", "LAK transmission in our DFT code, 2 runs (142 atoms): 1,242 to 1,920 s each on 32 vCPUs (AMD EPYC, Intel Xeon).", "r²SCAN relaxation of a bicrystal and its third vector, in our DFT code, 2 runs (62 atoms): 63 to 111 s each on 16 vCPUs (Intel Xeon, Intel Xeon Platinum 8375C).", "r²SCAN relaxation between two leads, in our DFT code (100 atoms): 155 s on 32 vCPUs (AMD EPYC)."]}